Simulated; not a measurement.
{"formula": "Ba2AuSn3", "space_group": "Fmmm", "property": "plasma frequency and Fermi velocity", "method": {"name": "r²SCAN", "program": "The DFT code and BoltzTraP2 26.3.1", "known_error": "In our tests on 28 metals, its plasma frequencies missed the measured ones by 13% in the median and were mostly too high, most of all in the magnets Fe and FeSn, at 1.7 and 2.6 times the measured."}, "notes": ["BoltzTraP2 interpolated the bands from 4629 irreducible k-points. The sums over the Fermi surface are at 300 K, without spin–orbit coupling. The plasma frequency is Drude's, unscreened. All electrons are taken to have one mean free path λ, which isn't calculated. Correlations that make electrons heavier are left out."], "values": {"plasma_frequency_eV": 1.58, "rms_fermi_velocity_1e5_m_per_s": 3.86, "resistivity_times_mean_free_path_1e-16_ohm_m2": 83.5, "lowest_plasma_frequency_eV": 1.04, "highest_plasma_frequency_eV": 1.95, "resistivity_times_mean_free_path_along_best_axis_1e-16_ohm_m2": 60.4, "resistivity_times_mean_free_path_along_worst_axis_1e-16_ohm_m2": 199}, "structure": {"cell": {"a": 9.613, "b": 10.168, "c": 16.61}, "sites": [["Ba", "8f", 0.25, 0.25, 0.25], ["Ba", "8h", 0, 0.2465, 0], ["Au", "8i", 0, 0, 0.3333], ["Sn", "8i", 0, 0, 0.171], ["Sn", "16n", 0.2424, 0, 0.4146]], "relaxed_in": "r²SCAN", "starting_structure": "a calculated one from the Open Quantum Materials Database"}, "ground_state": {"method": "r²SCAN", "program": "dft", "energy_above_hull_meV_per_atom": 0, "magnetic_order": "none"}, "notes_on_the_results": {"notes": ["The plasma frequency is 1.95 eV along a, 1.60 along c and 1.04 along b, with a root mean square of 1.58. On their own k-mesh, these sums have 0.22 states per eV and atom at the Fermi level.", "The resistivity times λ is 60.4 × 10⁻¹⁶ Ω m² along a, 69.7 along c and 199 along b, with a harmonic mean of 83.5."]}, "run_times": {"this_property": ["r²SCAN single point with band energies, 14 runs (12 atoms, 128 k-points): from 12 s (bands at 42 k-points) to 2.1 min (bands at 1,543 k-points) on 16 vCPUs, summing to 13 min.", "BoltzTraP2, band interpolation and Boltzmann transport, 5 runs (12 atoms): from 3 s (6 bands, 42 irreducible k-points) to 15 s (7 bands, 1,707 irreducible k-points) on 4 vCPUs (AMD EPYC), summing to 31 s.", "BoltzTraP2, band interpolation and Boltzmann transport (12 atoms, 7 bands, 4,629 irreducible k-points): 1.9 min on 32 vCPUs (AMD EPYC).", "Together these used 4.4 vCPU-hours."]}}